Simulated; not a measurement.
{"formula": "Y2CoMnO6", "space_group": "P2_1/c", "property": "phonon spectrum", "method": {"name": "harmonic phonons by finite displacements in r²SCAN+U", "program": "The DFT code for the forces and phonopy 4.13 for the interpolation, with our own scripts for the force constants and sums", "known_error": "In our tests of r²SCAN on magnetic insulators, mostly with a U, the highest optical frequency at Γ, without any longitudinal shift, was typically 1% from the measured one and at worst 35% (17 crystals), and the entropy, which lacks the spins' part, up to 22% too low (4)."}, "notes": ["The force constants are from frozen waves at 8 distinct wavevectors, on a superlattice that is at least 10 Å across.", "The LO–TO splitting is from Born charges and ε∞ found by perturbation theory with PBEsol+U, on the crystal as relaxed in PBEsol+U, with a U of 3.32 eV on Co and 3.9 eV on Mn, so the longitudinal modes and the highest frequency are less sure than the rest.", "The optical frequencies at Γ are without the shift of the longitudinal modes.", "The sums over the modes are given whether or not the crystal survives to each temperature, and leave out anharmonicity, thermal expansion and the spins' part.", "An instability between the calculated wavevectors could be missed, as could a weak one to a uniform strain.", "The Debye temperature is that of a Debye spectrum with the same mean frequency, and can lie far from the usual one, which rests on the sound waves.", "The dispersion's lines are in the reciprocal axes of the conventional cell, and run from Γ up to the wave that doubles the primitive cell. A point with * is interpolated, which is least sure for the lowest branches, and can make a real mode imaginary. At ζ = 0 the longitudinal modes have their shift for that direction.", "Wavevectors q are in the reciprocal axes of the conventional cell.", "The remaining notes are on the crystal's structure and ground state.", "In our tests on oxides, the gap in r²SCAN with a U missed measured ones by 0.5 eV on average, and was about as often too wide as too narrow.", "r²SCAN+U can choose the wrong magnetic order, or give one to a crystal that really has none."], "values": {"has_imaginary_modes": false, "highest_frequency_cm-1": 660, "optical_frequencies_at_gamma_cm-1": [105, 138, 145, 145, 160, 169, 176, 177, 178, 182, 188, 198, 199, 216, 227, 264, 264, 266, 273, 273, 278, 295, 296, 300, 304, 319, 332, 346, 352, 360, 380, 401, 413, 415, 415, 425, 433, 446, 452, 463, 474, 478, 498, 499, 506, 511, 521, 523, 538, 544, 552, 557, 569, 589, 589, 623, 626], "highest_longitudinal_frequency_at_gamma_cm-1": 642, "frequencies_at_zone_boundary_cm-1": {"q = (0, 0, 1/2)": [78, 78, 92, 92, 126, 126, 149, 149, 163, 163, 182, 182, 188, 188, 199, 199, 233, 233, 257, 257, 267, 267, 284, 284, 292, 292, 304, 304, 333, 333, 346, 346, 377, 377, 406, 406, 409, 409, 437, 437, 458, 458, 478, 478, 500, 500, 503, 503, 523, 523, 531, 531, 540, 540, 556, 556, 630, 630, 646, 646], "q = (1/2, 1/2, 1/2)": [100, 100, 121, 121, 122, 122, 138, 138, 153, 153, 174, 174, 199, 199, 203, 203, 210, 210, 238, 238, 266, 266, 278, 278, 281, 281, 310, 310, 324, 324, 354, 354, 390, 390, 412, 412, 415, 415, 438, 438, 455, 455, 470, 470, 480, 480, 489, 489, 540, 540, 544, 544, 563, 563, 593, 593, 594, 594, 627, 627], "q = (0, 1/2, 0)": [100, 100, 111, 111, 139, 139, 148, 148, 163, 163, 167, 167, 172, 172, 222, 222, 231, 231, 247, 247, 249, 249, 262, 262, 299, 299, 315, 315, 326, 326, 336, 336, 382, 382, 405, 405, 432, 432, 436, 436, 456, 456, 468, 468, 482, 482, 504, 504, 526, 526, 534, 534, 552, 552, 575, 575, 630, 630, 641, 641], "q = (0, 1/2, 1/2)": [101, 101, 102, 102, 120, 120, 136, 136, 163, 163, 170, 170, 220, 220, 225, 225, 235, 235, 252, 252, 253, 253, 258, 258, 271, 271, 317, 317, 320, 320, 346, 346, 373, 373, 413, 413, 432, 432, 432, 432, 460, 460, 468, 468, 482, 482, 505, 505, 525, 525, 536, 536, 544, 544, 546, 546, 637, 637, 660, 660], "q = (1/2, 1/2, 0)": [103, 103, 114, 114, 121, 121, 132, 132, 161, 161, 169, 169, 198, 198, 208, 208, 230, 230, 250, 250, 258, 258, 265, 265, 290, 290, 292, 292, 324, 324, 367, 367, 383, 383, 405, 405, 423, 423, 437, 437, 452, 452, 469, 469, 486, 486, 490, 490, 525, 525, 536, 536, 567, 567, 575, 575, 620, 620, 636, 636], "q = (1/2, 0, 1/2)": [105, 105, 110, 110, 118, 118, 140, 140, 154, 154, 182, 182, 188, 188, 213, 213, 230, 230, 247, 247, 262, 262, 270, 270, 292, 292, 304, 304, 323, 323, 366, 366, 374, 374, 389, 389, 422, 422, 441, 441, 455, 455, 467, 467, 477, 477, 492, 492, 517, 517, 538, 538, 566, 566, 575, 575, 635, 635, 640, 640], "q = (1/2, 0, 0)": [108, 110, 113, 116, 128, 128, 135, 137, 147, 148, 152, 162, 211, 222, 224, 227, 232, 233, 244, 244, 246, 253, 264, 270, 277, 286, 298, 316, 320, 342, 350, 362, 369, 377, 384, 392, 425, 427, 436, 438, 452, 462, 464, 470, 475, 485, 502, 503, 508, 513, 531, 541, 541, 550, 570, 576, 639, 641, 647, 659]}, "dispersion_cm-1": {"(ζ, 0, 0)": {"ζ = 0": [0, 0, 0, 105, 138, 145, 145, 160, 169, 176, 177, 178, 182, 189, 199, 213, 216, 227, 264, 264, 273, 273, 274, 293, 296, 300, 304, 313, 319, 332, 346, 352, 360, 380, 401, 413, 415, 415, 425, 443, 446, 463, 474, 478, 498, 499, 506, 511, 512, 521, 525, 538, 544, 552, 559, 589, 589, 623, 626, 634], "ζ = 1/4*": [72, 79, 107, 125, 129, 129, 136, 146, 155, 157, 166, 187, 190, 201, 202, 203, 214, 234, 243, 251, 261, 271, 271, 289, 294, 297, 303, 309, 324, 333, 351, 361, 371, 378, 392, 395, 417, 418, 435, 441, 452, 462, 467, 478, 480, 493, 500, 503, 512, 529, 531, 537, 544, 554, 556, 577, 625, 632, 633, 649], "ζ = 1/2": [108, 110, 113, 116, 128, 128, 135, 137, 147, 148, 152, 162, 211, 222, 224, 227, 232, 233, 244, 244, 246, 253, 264, 270, 277, 286, 298, 316, 320, 342, 350, 362, 369, 377, 384, 392, 425, 427, 436, 438, 452, 462, 464, 470, 475, 485, 502, 503, 508, 513, 531, 541, 541, 550, 570, 576, 639, 641, 647, 659]}, "(0, ζ, 0)": {"ζ = 0": [0, 0, 0, 105, 138, 145, 145, 160, 169, 175, 177, 178, 182, 188, 198, 199, 216, 231, 264, 266, 269, 273, 278, 278, 295, 300, 304, 319, 329, 332, 346, 352, 360, 380, 405, 413, 415, 415, 433, 445, 446, 452, 463, 474, 492, 499, 506, 511, 520, 521, 523, 544, 551, 557, 569, 586, 589, 623, 626, 631], "ζ = 1/4*": [56, 63, 98, 109, 134, 139, 149, 154, 158, 166, 173, 178, 181, 193, 207, 211, 214, 216, 254, 257, 258, 269, 277, 278, 296, 301, 309, 314, 321, 331, 343, 344, 375, 384, 399, 403, 421, 429, 438, 439, 448, 459, 466, 471, 486, 494, 503, 511, 514, 528, 529, 543, 545, 555, 568, 583, 615, 627, 628, 639], "ζ = 1/2": [100, 100, 111, 111, 139, 139, 148, 148, 163, 163, 167, 167, 172, 172, 222, 222, 231, 231, 247, 247, 249, 249, 262, 262, 299, 299, 315, 315, 326, 326, 336, 336, 382, 382, 405, 405, 432, 432, 436, 436, 456, 456, 468, 468, 482, 482, 504, 504, 526, 526, 534, 534, 552, 552, 575, 575, 630, 630, 641, 641]}, "(0, 0, ζ)": {"ζ = 0": [0, 0, 0, 105, 138, 145, 145, 160, 169, 177, 177, 178, 182, 198, 199, 211, 216, 227, 264, 264, 266, 273, 273, 293, 296, 300, 304, 316, 319, 332, 346, 352, 360, 383, 401, 413, 415, 415, 425, 446, 451, 463, 474, 478, 482, 498, 499, 506, 511, 522, 525, 538, 544, 552, 560, 589, 589, 623, 626, 642], "ζ = 1/4*": [41, 48, 76, 103, 128, 132, 142, 159, 164, 170, 178, 185, 186, 197, 202, 204, 224, 231, 257, 261, 269, 273, 273, 290, 292, 298, 305, 309, 327, 334, 344, 352, 366, 383, 402, 406, 413, 414, 429, 444, 454, 462, 472, 480, 497, 497, 503, 505, 510, 525, 528, 536, 537, 550, 558, 563, 619, 629, 632, 646], "ζ = 1/2": [78, 78, 92, 92, 126, 126, 149, 149, 163, 163, 182, 182, 188, 188, 199, 199, 233, 233, 257, 257, 267, 267, 284, 284, 292, 292, 304, 304, 333, 333, 346, 346, 377, 377, 406, 406, 409, 409, 437, 437, 458, 458, 478, 478, 500, 500, 503, 503, 523, 523, 531, 531, 540, 540, 556, 556, 630, 630, 646, 646]}}, "density_of_states": {"bin_width_cm-1": 40, "percent_of_modes": [0, 1, 5, 9, 7, 7, 10, 7, 6, 5, 7, 9, 7, 9, 3, 5, 2]}, "mean_frequency_cm-1": 350, "mean_frequency_by_element_cm-1": {"Y": 181, "Co": 228, "Mn": 348, "O": 426}, "debye_temperature_of_the_mean_frequency_K": 671, "widest_gap_cm-1": 0, "zero_point_energy_meV_per_atom": 65.0, "vibrational_free_energy_meV_per_atom": {"50 K": 65, "100 K": 64, "200 K": 56, "298 K": 41, "600 K": -42, "1000 K": -208}, "vibrational_entropy_J_per_K_mol_atoms": {"50 K": 0.8, "100 K": 3.7, "200 K": 11.4, "298 K": 18.3, "600 K": 33.5, "1000 K": 45.7}, "isochoric_heat_capacity_J_per_K_mol_atoms": {"50 K": 2.1, "100 K": 7.1, "200 K": 15.2, "298 K": 19.4, "600 K": 23.3, "1000 K": 24.3}, "isochoric_specific_heat_at_298_K_J_per_g_K": 0.499, "mean_on_site_force_constant_N_per_m": {"Y": 213, "Co": 204, "Mn": 460, "O": 188}, "rms_displacement_along_one_axis_at_298_K_Å": {"Y": 0.066, "Co": 0.063, "Mn": 0.054, "O": 0.074}, "rms_displacement_along_one_axis_at_0_K_Å": {"Y": 0.035, "Co": 0.038, "Mn": 0.034, "O": 0.054}, "rms_displacement_by_axis_at_298_K_Å": {"Y": {"a": 0.068, "b": 0.062, "c": 0.069}, "Co": {"a": 0.063, "b": 0.064, "c": 0.061}, "Mn": {"a": 0.054, "b": 0.054, "c": 0.054}, "O": {"a": 0.074, "b": 0.073, "c": 0.075}}}, "measured": ["Measured: highest zone-centre phonon 634 cm⁻¹ (polycrystal, 10 K, Raman)."], "structure": {"cell": {"a": 5.243, "b": 5.578, "c": 9.137, "beta": 124.7}, "sites": [["Y", "4e", 0.2294, 0.0718, 0.749], ["Co", "2a", 0, 0, 0], ["Mn", "2d", 0.5, 0, 0.5], ["O", "4e", 0.1517, 0.186, 0.4481], ["O", "4e", 0.2616, 0.7095, 0.4417], ["O", "4e", 0.3679, 0.0377, 0.2592]], "relaxed_in": "r²SCAN+U (U = 2.3 eV on Co and 1.7 eV on Mn)", "starting_structure": "a calculated one from the Materials Project"}, "ground_state": {"method": "r²SCAN+U", "program": "dft", "energy_above_hull_meV_per_atom": 0, "magnetic_order": "ferromagnetic"}, "notes_on_the_results": {"notes": ["The zone's boundary is listed only where a wave doubles the cell. The softest mode there has 52% of its kinetic energy on Y, 23% on O, 14% on Co and 12% on Mn, and moves the atoms mostly along a.", "The spectrum has no gap wider than 6 cm⁻¹.", "The forces are those of its calculated ferromagnetic order at 0 K."]}, "run_times": {"this_property": ["r²SCAN+U single point, 145 runs (spin-polarised): from 23 s (20 atoms, 128 k-points) to 4.8 min (40 atoms, 64 k-points) on 16 vCPUs, summing to 4.5 h.", "PBEsol+U single point, 4 runs (20 atoms, spin-polarised): from 11 s (24 k-points, light settings) to 24 s (48 k-points) on 4 vCPUs (AMD EPYC), summing to 64 s.", "PBEsol+U single point (20 atoms, 200 k-points, spin-polarised): 19 s on 16 vCPUs (AMD EPYC).", "PBEsol+U search for the lowest filling of the orbitals, 2 runs (20 atoms, 12 k-points, spin-polarised, light settings): 15 to 93 s each on 4 vCPUs (AMD EPYC).", "PBEsol+U relaxation (20 atoms, 48 k-points, spin-polarised, 6 steps): 16 s on 16 vCPUs (AMD EPYC).", "PBEsol+U single point with band energies, 4 runs (20 atoms, 200 k-points, spin-polarised): from 18 s (bands at 17 k-points) to 30 s (bands at 95 k-points) on 16 vCPUs (AMD EPYC), summing to 99 s.", "PBEsol+U DFPT permittivity and Born charges with their ground state (20 atoms, 96 k-points, 800-point k-mesh for the field's response in a reduced basis, spin-polarised): 5.7 min on 32 vCPUs (AMD EPYC).", "phonopy, phonon spectrum and thermal properties from given force constants (20 atoms): 6 s on 4 vCPUs (AMD EPYC).", "phonopy, phonon density of states from given force constants (20 atoms): 3 s on 4 vCPUs (AMD EPYC).", "phonopy, phonon dispersion from given force constants (20 atoms): 2 s on 4 vCPUs (AMD EPYC).", "Together these used 75 vCPU-hours."]}}